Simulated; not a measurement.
{"fragment": "SiN(CH3)2", "formula": "SiC2H6N", "face": "C54-TiSi₂(131)", "about": "Part of a network of reactions for the thermal atomic layer deposition of TiSi2 on itself. The slab was cut from the crystal at rev-vdW-DF2's lattice (a = 4.805, b = 8.267, c = 8.541 Å), and is 7.5 Å thick, with its lowest 50% of atoms held and Si and Ti outermost. In rev-vdW-DF2 its surface energy is 10% above that of the lowest face that was tried, (111), at chemical potentials midway between those of the film's equilibria with its two neighbouring solids. In rev-vdW-DF2's tests of this slab with Cl, CO and an adatom, a finer k-mesh than the energies' moved an energy of adsorption by up to 0.01 eV (0.8%), a wider cell (where the site was the same) by 0.008 eV (0.5%), and more held layers by 0.01 eV (0.7%), where the percentages are of those energies' mean size. By rev-vdW-DF2's static energies this ending would take up more Si even at the film's Si-poor limit, so a lone fragment here binds to a face that would probably be partly covered. The film is taken to be this form of the crystal, though it may grow in another, or be amorphous.", "method": "Plane-wave PAW DFT. rev-vdW-DF2 made the structures and vibrations, from starts that learned potentials proposed, and r²SCAN+rVV10, optB88-vdW and RPBE are single points on those structures. optB88-vdW is close kin to rev-vdW-DF2, so their agreement shows little, and RPBE has no dispersion, so it binds large fragments too weakly. A star marks what is adsorbed. Each fragment is alone in its cell on a clean face, where a film that grows is crowded and rough. Energies are electronic, with no zero-point energy unless they say so. The slab is Ti24Si48, with its lowest 36 atoms held, in a cell of 1.11 nm² by 25 Å, with a dipole correction. Its k-mesh is 2×2 shifted for structures and 3×3 shifted for energies, which are extrapolated from a Gaussian smearing of 0.2 eV. Each energy had a search for lower electronic states. rev-vdW-DF2's also tested for a magnet, and the other methods have spin only where it found one. Free molecules and solids were relaxed in rev-vdW-DF2 too, in cells and meshes of their own, and each method has one cutoff for them and the slab. Atoms count as bonded within 1.22 times the sum of their covalent radii plus 0.1 Å, and hollows of different stacking aren't told apart. Wavenumbers are with the slab held still, so by the reduced mass the stretch of a bond to one of its atoms is too low, by up to about half where that atom is much the lighter.", "search": "The learned potential PET-MAD relaxed 112 starts, which were made by docking it at random sites. It then tried 64 changes to the lowest. Another learned potential relaxed 144 more starts. DFT relaxed 2 of the proposed structures.", "known_errors": ["Against 9 binding energies of H, O and small molecules on Ru, Rh and Ir, derived from measurements, the mean absolute error was 0.33 eV (29% of the mean size) in rev-vdW-DF2, 0.49 (43%) in r²SCAN+rVV10, 0.33 (29%) in optB88-vdW and 0.29 (25%) in RPBE. In rev-vdW-DF2, all of them were too strong. RPBE's error is mostly that of NH₃ and two alkanes, which it binds too weakly or not at all. In rev-vdW-DF2, 7 differences between them of over 0.2 eV (0.61 on average) were 25% off, and 100% had the right sign. So rev-vdW-DF2 missed our pass mark (0.2 eV and 25%, with differences under 50% off and 85% right in sign). Trends between faces are barely tested. No measured case had a halogen, a precursor or a large ligand, or was on Mo or a compound.", "A random 75 early fragments were searched again, about three times as hard and from another seed. In rev-vdW-DF2 that found a state over 0.1 eV lower (3% of a mean formation energy) in 6 of them, by at most 0.8 eV. The larger ones among them had had about 50 to 65 starts on PET-MAD, where later ones have 112."], "formation_energy_eV": {"reaction": "2 CH4(g) + NH3(g) + SiH4(g) → SiN(CH3)2* + 4.5 H2(g)", "rev-vdW-DF2": -0.23, "r²SCAN+rVV10": -0.01, "optB88-vdW": -0.19, "RPBE": 1.14, "range": "1.37 eV, 349% of their mean size (0.22 eV without RPBE)", "signs": "differ, but only by RPBE's"}, "in_rev-vdW-DF2": {"bonded": "N to 1 Ti; Si to 3 Si and 2 Ti", "bonds_to_the_slab_Å": {"N5–Ti(s)": [2.2], "Si10–Si(s)": [2.41, 2.41, 2.71], "Si10–Ti(s)": [2.75, 2.79]}, "own_bonds_Å": {"C1–N5": 1.48, "N5–C6": 1.48, "N5–Si10": 1.9}, "bader_charge_e": -0.28, "bader_charges_e": {"C1": 0.29, "N5": -1.35, "C6": 0.29, "Si10": 0.43}, "work_function_eV": {"clean": 4.38, "with_it": 3.98}, "d_band_centre_of_the_bonded_atoms_when_clean_eV": 0.95, "largest_move_of_a_slab_atom_Å": 0.21, "wavenumbers_cm-1": "90 107 138 186 216 224 242 258 326 339 410 503 888 1011 1074 1096 1129 1200 1384 1409 1419 1429 1437 1447 2899 2902 2963 2970 3003 3014", "poses_and_their_eV_above_it_on_the_structures_mesh": [["N to 1 Ti; Si to 3 Si and 2 Ti", 0.0], ["N to 1 Ti; Si to 3 Si and 2 Ti", 0.24]], "structure_Å": "C1 0.00 0.00 2.95; H2 -0.56 -0.24 3.87; H3 -0.50 0.84 2.44; H4 1.02 0.31 3.22; N5 0.07 -1.19 2.06; C6 0.68 -2.31 2.81; H7 0.12 -2.50 3.74; H8 1.73 -2.06 3.06; H9 0.68 -3.22 2.19; Si10 -1.56 -1.65 1.19; Ti(s) 0.82 -0.76 0.04; Si(s) -0.58 -2.74 -0.72; Si(s) -3.52 -1.53 -0.68; Si(s) -1.80 0.40 -0.05; Ti(s) -2.75 -3.84 0.02"}, "run_times": ["a search for a fragment's poses with the learned potential PET-MAD (82 atoms): 645 s on 16 vCPUs (Intel Xeon).", "relaxations with a learned potential, and not DFT (82 atoms): 28 s on one shared H100.", "rev-vdW-DF2 relaxation of a slab, 3 runs (72 to 82 atoms): 31 to 86 s each on 16 vCPUs (AMD EPYC).", "rev-vdW-DF2 single point on a slab, with a search for lower electronic states, 3 runs (72 to 82 atoms): 14 to 599 s each on 16 vCPUs (AMD EPYC, Intel Xeon).", "r²SCAN+rVV10 single point on a slab, with a search for lower electronic states, 2 runs (72 to 82 atoms): 104 to 244 s each on 16 vCPUs (AMD EPYC).", "optB88-vdW single point on a slab, with a search for lower electronic states, 2 runs (72 to 82 atoms): 31 to 91 s each on 16 vCPUs (AMD EPYC, Intel Xeon).", "RPBE single point on a slab, with a search for lower electronic states, 2 runs (72 to 82 atoms): 26 to 40 s each on 16 vCPUs (AMD EPYC, Intel Xeon).", "rev-vdW-DF2 force constants of an adsorbate by finite differences in the DFT code, 2 runs (82 atoms): 318 to 360 s each on 16 vCPUs (AMD EPYC)."]}